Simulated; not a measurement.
{"formula": "Sc4Rh2PtGa", "space_group": "R-3m", "property": "relaxed structure and formation energy", "method": {"name": "r²SCAN", "program": "dft", "known_error": "On alloys and other crystals with few anions or none in our tests, it missed measured formation enthalpies by 0.05 eV per atom and volumes by 1.5% on average. Its competing phases and elements may have used any of our builds. Put on one zero, their energies agreed within 0.13 meV per atom in nine of ten, but about one magnetic run in fifty ended in another state."}, "notes": ["A learned potential took the relaxation's first steps, and DFT finished it. No distortion of lower symmetry was looked for, except any that an order of spins or orbitals brings, so the crystal may be unstable against one.", "The values with spin–orbit coupling rest on a further run, with no atom moved. All the others leave it out.", "The hull is built from a list of measured and predicted phases of these elements, in the same method. Most of those were relaxed by a learned potential and then loosely by DFT, which in a few left the potential's cell as it was.", "In our tests the cohesive energies of 22 transition metals missed by 0.4 eV per atom on average, and a compound carries its elements' errors in proportion.", "The states at the Fermi level are averaged over about 0.1 eV.", "A label such as Sc1 counts that element's sites, in the structure's order.", "The formation energy is relative to hcp Sc (ferromagnetic in r²SCAN, unlike the real metal; the moments lower that metal by about 40 meV per Sc atom), fcc Rh, fcc Pt and α-Ga.", "Our list of phases has no other structure of this formula, so none was compared."], "values": {"formation_energy_eV_per_atom": -1.002, "energy_above_hull_meV_per_atom": 54, "cohesive_energy_eV_per_atom": 5.44, "band_gap_eV": 0.0, "states_at_fermi_level_per_eV_per_atom": 0.47, "unenhanced_sommerfeld_coefficient_mJ_per_K2_per_mol_of_atoms": 1.1, "density_g_per_cm3": 7.76, "volume_Å3_per_atom": 17.41, "magnetic_order": "none", "formation_energy_with_spin_orbit_eV_per_atom": -0.996, "band_gap_with_spin_orbit_eV": 0.0, "states_at_fermi_level_with_spin_orbit_per_eV_per_atom": 0.46, "dimensions_of_bonding": 3, "is_polar": false, "nearest_neighbours_Å": {"Sc–Pt": 2.8, "Sc–Rh": 2.81, "Sc–Ga": 2.84}, "neighbours": {"Sc1": "1 Pt at 2.80 Å, 4 Rh (3 at 2.81 and 1 at 2.88 Å), 3 Ga at 2.84 Å and 6 Sc (3 at 3.26 and 3 at 3.32 Å)", "Sc2": "3 Pt at 2.81 Å, 4 Rh (1 at 2.82 and 3 at 2.83 Å), 1 Ga at 2.87 Å and 6 Sc (3 at 3.23 and 3 at 3.26 Å)", "Rh": "8 Sc at 2.81 to 2.88 Å, 3 Ga at 3.26 Å and 3 Pt at 3.27 Å", "Pt": "8 Sc (2 at 2.80 and 6 at 2.81 Å) and 6 Rh at 3.27 Å", "Ga": "8 Sc (6 at 2.84 and 2 at 2.87 Å) and 6 Rh at 3.26 Å"}, "lowest_mixture_of_other_formulas": [{"formula": "ScRh", "space_group": "Pm-3m", "share_of_atoms": 0.5, "formation_energy_eV_per_atom": -1.075, "structure_is_from": "the Materials Project"}, {"formula": "Sc2PtGa", "space_group": "P2_1/m", "share_of_atoms": 0.5, "formation_energy_eV_per_atom": -1.037, "structure_is_by_analogy": true}], "energy_above_that_mixture_meV_per_atom": 54}, "structure": {"cell": {"a": 4.606, "c": 22.737}, "sites": [["Sc", "6c", 0, 0, 0.1231], ["Sc", "6c", 0, 0, 0.3737], ["Rh", "6c", 0, 0, 0.2499], ["Pt", "3a", 0, 0, 0], ["Ga", "3b", 0, 0, 0.5]], "relaxed_in": "r²SCAN", "before_relaxation": {"source": "a calculated one from the Alexandria database", "space_group": "R-3m", "cell": {"a": 4.63, "c": 22.869}, "sites": [["Sc", "6c", 0, 0, 0.123], ["Sc", "6c", 0, 0, 0.3736], ["Rh", "6c", 0, 0, 0.2497], ["Pt", "3a", 0, 0, 0], ["Ga", "3b", 0, 0, 0.5]]}}, "notes_on_the_results": {"notes": ["No lower state came from starting with parallel or opposed spins. The first, coarse run had moments, which died in the relaxation."]}, "run_times": {"relaxation_and_ground_state": ["The learned potential PET-MAD, first guess at the structure, which DFT may not use (8 atoms): 13 s on 4 vCPUs (Intel Xeon).", "r²SCAN single point, 9 runs: from 8 s (8 atoms, 64 k-points, spin-polarised) to 34 s (16 atoms, 128 k-points, spin-polarised, light settings) on 4 vCPUs (AMD EPYC), summing to 2.8 min.", "r²SCAN single point, 2 runs (16 atoms, 128 k-points, spin-polarised, light settings): 16 to 17 s each on 16 vCPUs (AMD EPYC).", "r²SCAN relaxation, 2 runs (8 atoms, 256 k-points, spin-polarised, 5 steps): 11 to 12 s each on 16 vCPUs (AMD EPYC).", "r²SCAN single point with band energies (8 atoms, 392 k-points, bands at 154 k-points): 24 s on 4 vCPUs (AMD EPYC).", "r²SCAN single point with density of states (8 atoms, 196 k-points, 1,568-point k-mesh for the density of states): 19 s on 4 vCPUs (AMD EPYC).", "r²SCAN+SOC single point with density of states (8 atoms, 196 k-points, 1,568-point k-mesh for the density of states): 30 s on 16 vCPUs (AMD EPYC).", "Together these used 38 vCPU-minutes."]}}